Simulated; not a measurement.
{"formula": "NaAu(NO3)4", "space_group": "P2_1/c", "property": "relaxed structure and formation energy", "method": {"name": "r²SCAN", "program": "dft", "known_error": "On oxides and halides in our tests, it missed measured formation enthalpies by 0.07 eV per atom and volumes by 1% on average. Its competing phases and elements may have used any of our builds. Put on one zero, their energies agreed within 0.13 meV per atom in nine of ten, but about one magnetic run in fifty ended in another state."}, "notes": ["The values with spin–orbit coupling rest on a further run, with no atom moved. All the others leave it out.", "The hull is built from a list of measured and predicted phases of these elements, in the same method. Most of those were relaxed by a learned potential and then loosely by DFT, which in a few left the potential's cell as it was.", "In our tests the cohesive energies of 22 transition metals missed by 0.4 eV per atom on average, and a compound carries its elements' errors in proportion.", "A label such as N1 counts that element's sites, in the structure's order.", "The formation energy is relative to bcc Na, fcc Au, N₂ molecules and O₂ molecules.", "Our list of phases has no other structure of this formula, so none was compared.", "In our tests on compounds of Rh, Ir, Pd, Pt or Au with oxygen or a halogen, the gap in r²SCAN was typically 30 to 50% narrower than HSE06's, which may itself be too wide."], "values": {"formation_energy_eV_per_atom": -0.438, "energy_above_hull_meV_per_atom": 0, "cohesive_energy_eV_per_atom": 3.65, "band_gap_eV": 2.65, "gap_is_direct": true, "least_direct_gap_eV": 2.65, "density_g_per_cm3": 3.24, "volume_Å3_per_atom": 13.34, "magnetic_order": "none", "formation_energy_with_spin_orbit_eV_per_atom": -0.443, "band_gap_with_spin_orbit_eV": 2.67, "least_direct_gap_with_spin_orbit_eV": 2.67, "dimensions_of_bonding": 3, "is_polar": false, "nearest_neighbours_Å": {"N–O": 1.21, "Au–O": 2.0, "Na–O": 2.42}, "neighbours": {"Na": "8 O at 2.42 to 2.92 Å [2 more O at 3.36 Å]", "Au": "4 O (2 at 2.00 and 2 at 2.01 Å) [AuO₄ square]", "N1 and N2": "3 O at 1.21 to 1.34 Å", "O1 and O3": "1 N at 1.22 Å and 1 Na at 2.48 to 2.74 Å", "O2": "1 N at 1.22 Å and 1 Na at 2.42 Å", "O4": "1 N at 1.34 Å, 1 Au at 2.01 Å (N–O–Au 117°) and 1 Na at 2.92 Å", "O5": "1 N at 1.34 Å and 1 Au at 2.00 Å (N–O–Au 115°)", "O6": "1 N at 1.21 Å"}, "shortest_distances_of_other_pairs_Å": {"Na–N": 3.27}, "lowest_mixture_of_other_formulas": [{"formula": "Au(NO2)(NO3)4", "space_group": "P2_1/c", "share_of_atoms": 0.667, "formation_energy_eV_per_atom": -0.189, "structure_is_from": "the Materials Project"}, {"formula": "NaNO3", "space_group": "R-3c", "share_of_atoms": 0.278, "formation_energy_eV_per_atom": -1.001, "structure_is_from": "the Materials Project"}, {"formula": "Au2O3", "space_group": "Fdd2", "share_of_atoms": 0.056, "formation_energy_eV_per_atom": -0.144, "structure_is_from": "the Materials Project"}], "energy_above_that_mixture_meV_per_atom": -26}, "structure": {"cell": {"a": 8.511, "b": 6.432, "c": 10.187, "beta": 120.55}, "sites": [["Na", "2a", 0, 0, 0], ["Au", "2d", 0.5, 0, 0.5], ["N", "4e", 0.1781, 0.247, 0.3249], ["N", "4e", 0.3168, 0.6295, 0.153], ["O", "4e", 0.0478, 0.1962, 0.705], ["O", "4e", 0.2023, 0.729, 0.1645], ["O", "4e", 0.2157, 0.2002, 0.9528], ["O", "4e", 0.2864, 0.1126, 0.3083], ["O", "4e", 0.326, 0.6759, 0.0287], ["O", "4e", 0.4177, 0.0014, 0.7413]], "relaxed_in": "r²SCAN", "before_relaxation": {"source": "a guess, made by putting other elements into another crystal's structure, and relaxing or resizing it with learned potentials", "space_group": "P2_1/c", "cell": {"a": 8.338, "b": 6.988, "c": 9.98, "beta": 120.77}, "sites": [["Na", "2a", 0, 0, 0], ["Au", "2d", 0.5, 0, 0.5], ["N", "4e", 0.1809, 0.245, 0.3225], ["N", "4e", 0.3165, 0.632, 0.1553], ["O", "4e", 0.0524, 0.1952, 0.7004], ["O", "4e", 0.2105, 0.7364, 0.1717], ["O", "4e", 0.2267, 0.2017, 0.9535], ["O", "4e", 0.2771, 0.1038, 0.3043], ["O", "4e", 0.3306, 0.6751, 0.0308], ["O", "4e", 0.4055, 0.0002, 0.7386]]}}, "notes_on_the_results": {"notes": ["DFT reaches this structure both by itself and after a learned potential has taken the relaxation's first steps. No distortion of lower symmetry was looked for, except any that an order of spins or orbitals brings, so the crystal may be unstable against one.", "Through its 8 O, Na shares edges with 2 N, and corners with 2 Au and 4 N. Through its 4 O, Au shares corners with 2 Na and 4 N. Through its 3 O, N1 shares an edge with 1 Na, and corners with 1 Na and 1 Au. Through its 3 O, N2 shares corners with 1 Na and 1 Au.", "The relaxed crystal is itself among the listed phases, one built by analogy with a form of KAuN₄O₁₂.", "No moments survive from a start with parallel spins.", "The band gap is direct, at the zone-boundary point k = (0.5, 0, 0). The conduction bands are as low at a point near k = (0.5, 0.33, 0), to within 0.01 eV. Here k is in the reciprocal axes of the conventional cell."]}, "run_times": {"relaxation_and_ground_state": ["The learned potential PET-MAD, first guess at the structure, which DFT may not use (36 atoms): 14 s on 4 vCPUs (Intel Xeon).", "r²SCAN single point, 3 runs (36 atoms): from 19 s (24 k-points, spin-polarised) to 26 s (90 k-points) on 16 vCPUs (Intel Xeon), summing to 70 s.", "r²SCAN single point (36 atoms, 18 k-points): 20 s on 4 vCPUs (Intel Xeon).", "r²SCAN relaxation, 3 runs (36 atoms): from 7 s (18 k-points, 2 steps) to 93 s (24 k-points, 11 steps) on 16 vCPUs (Intel Xeon), summing to 2.1 min.", "r²SCAN single point with band energies, 3 runs (36 atoms, 24 k-points): from 8 s (bands at 62 k-points) to 30 s (bands at 41 k-points) on 16 vCPUs, summing to 55 s.", "r²SCAN+SOC single point with band energies (36 atoms, 18 k-points, bands at 15 k-points): 42 s on 16 vCPUs (Intel Xeon).", "Together these used 81 vCPU-minutes."]}}